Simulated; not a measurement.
{"formula": "PaOSeI", "space_group": "R3m", "property": "refractive index and optical absorption", "method": {"name": "r²SCAN with spin–orbit coupling, by independent particles, with the shift that would give HSE06's gap without the coupling, and without excitons, local fields or phonons", "program": "dft", "known_error": "In our tests it missed 15 measured gaps of compounds of Tl, Pb or Bi by 0.4 eV on average, mostly too low, and eight refractive indices were 4% too high."}, "notes": ["Each transition is smeared by 0.1 eV, which limits how well an onset is placed.", "The remaining notes are on the crystal's structure and ground state.", "Few compounds of Pa have been made, so a missing competing phase is likelier than usual.", "The ground state's two gaps alone don't show whether spin–orbit coupling has inverted the bands.", "Where empty 5f levels set the gap, that in r²SCAN+rVV10 can be far narrower than a hybrid functional's, and we haven't tested it against measurement.", "With spin–orbit coupling a gap in r²SCAN+rVV10 is usually too narrow, unless the bands are inverted, so it needn't be nearer the real one than the gap without."], "values": {"refractive_index_at_long_wavelengths": 2.96, "electronic_permittivity": 8.79, "refractive_index_at_589_nm": 3.42, "refractive_index_at_589_nm_by_polarisation": {"across c": 3.52, "along c": 3.22}, "birefringence_at_long_wavelengths": 0.187, "birefringence_at_589_nm": 0.303, "abbe_number": null, "onset_of_direct_absorption_at_1_per_μm_eV": 1.27, "onset_above_band_gap_eV": 0.15, "onset_of_direct_absorption_at_10_per_μm_eV": 1.84, "direct_absorption_at_589_nm_per_μm": 18, "efficiency_of_an_ideal_solar_cell_0.5_μm_thick_by_direct_absorption_percent": 27.9}, "structure": {"cell": {"a": 3.88, "c": 22.337}, "sites": [["Pa", "3a", 0, 0, 0], ["O", "3a", 0, 0, 0.3254], ["Se", "3a", 0, 0, 0.7478], ["I", "3a", 0, 0, 0.5575]], "relaxed_in": "r²SCAN+rVV10", "starting_structure": "a calculated one from the Alexandria database"}, "ground_state": {"method": "r²SCAN+rVV10", "program": "dft", "energy_above_hull_meV_per_atom": 0, "magnetic_order": "none"}, "notes_on_the_results": {"notes": ["Every transition is moved up by 0.63 eV, which without the coupling would make the least direct gap 1.69 eV, as in HSE06. The coupling narrows r²SCAN's least direct gap by 0.46 eV, to 0.61 eV, which the shift makes 1.24 eV. It narrows r²SCAN's band gap by 0.46 eV, and the same change turns the 1.58 eV in HSE06 into 1.12 eV.", "Some polarisation reaches 1 per μm at 1.24 eV, and at 1.55 eV all of them do, a spread of 0.30 eV. By axis, it is first reached at 1.24 eV across c and 1.55 eV along c.", "Up to 8 eV, the mean ε₂, smoothed by 0.1 eV, has peaks of 8.2 at 3.5 eV and 6.3 at 6.8 eV.", "Light of 589 nm lies above the direct gap, so the index there is the real part of a complex one, which we haven't tested and which can change fast with the wavelength. The mean index doesn't rise from 656 nm to 486, where it is 3.52 and 3.02, so it has no Abbe number.", "Sunlight (AM1.5G) offers 43.7 mA/cm² above the band gap of 1.12 eV, of which a film 500 nm thick on a mirror, with no reflection at its front, absorbs 36.6 by direct transitions. With only the radiative loss of a perfect absorber with that gap, a film's efficiency would be 27.9%. That is as uncertain as the absorption near the edge.", "Without the coupling, by the same functional and shift, absorption would reach 1 per μm at 1.73 eV, which is 0.15 eV above its band gap of 1.58 eV; the spread between polarisations would be 0.17 eV; at 589 nm the absorption would be 15 per μm and the index 3.64; a film's efficiency would be 25.5%.", "Local fields would lower the index and the absorption most for light polarised perpendicular to its layers. In our tests on four layered semiconductors, that index less the one within the layers was 0.2 to 0.6 too high, so a large birefringence may be half the real one, and a small one many times too small or of the wrong sign. The shift exceeds the unshifted direct gap with the coupling, so the strength of the absorption near the edge is uncertain. The coupling could be strong enough here to have inverted the bands, which this crystal's symmetry wouldn't show. If it has, this isn't an ordinary insulator's spectrum. r²SCAN misplaces the f levels of Pa, so the transitions from or to them are unreliable."]}, "run_times": {"this_property": ["r²SCAN single point, 2 runs (4 atoms): 11 s (100 k-points) and 14 s (400 k-points) on 4 vCPUs (Intel Xeon).", "r²SCAN single point with band energies, 2 runs (4 atoms, 256 k-points): 10 s (bands at 25 k-points) and 15 s (bands at 151 k-points) on 4 vCPUs (Intel Xeon).", "HSE06 single point with band energies (4 atoms, 196 k-points, bands at 5 k-points): 50 s on 16 vCPUs (AMD EPYC).", "r²SCAN+SOC single point with band energies (4 atoms, 196 k-points, with a search for the band edges over many further k-points): 14 s on 16 vCPUs (Intel Xeon).", "r²SCAN+SOC ground state and band symmetries (4 atoms, 8×8×8 k-mesh): 28 s on 16 vCPUs (Intel Xeon).", "r²SCAN+SOC single point with independent-particle optics (4 atoms, 400 k-points, 25,600-point k-mesh for the optics, 62 empty bands): 18 min on 32 vCPUs (Intel Xeon).", "r²SCAN single point with independent-particle optics (4 atoms, 400 k-points, 25,600-point k-mesh for the optics, 57 bands): 3.3 min on 16 vCPUs (Intel Xeon).", "r²SCAN single point with independent-particle optics (4 atoms, 432 k-points, 57 bands, k·p interpolation between the k-points): 57 s on 4 vCPUs (Intel Xeon).", "Together these used 11 vCPU-hours."]}}